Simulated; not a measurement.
{"formula": "CsTlGeBr4", "space_group": "I4mm", "property": "relaxed structure and formation energy", "method": {"name": "r²SCAN+rVV10", "program": "our DFT code"}, "notes": ["A learned potential took the relaxation's first steps, and DFT finished it. No distortion of lower symmetry was looked for, except any that an order of spins or orbitals brings, so the crystal may be unstable against one.", "The values with spin–orbit coupling rest on a further run, with no atom moved. All the others leave it out. In our tests on six compounds, our DFT code and VASP differed by 0.01 eV per atom on average in the coupling's effect on the formation energy.", "The hull is built from a list of measured and predicted phases of these elements, in the same method. Most of those were relaxed by a learned potential and then loosely by DFT, which in a few left the potential's cell as it was.", "Without spin–orbit coupling, which lowers free atoms of Tl, Pb, Bi and Po, the cohesive energy is too high.", "A label such as Br1 counts that element's sites, in the structure's order.", "The formation energy is relative to bcc Cs, hcp Tl, diamond Ge and solid Br₂.", "Our list of phases has no other structure of this formula, so none was compared.", "Without spin–orbit coupling, the gap in r²SCAN+rVV10 of a halide of Tl or Pb is typically about 10% too narrow."], "values": {"formation_energy_eV_per_atom": -1.104, "energy_above_hull_meV_per_atom": 54, "cohesive_energy_eV_per_atom": 2.98, "band_gap_eV": 1.27, "gap_is_direct": true, "least_direct_gap_eV": 1.27, "density_g_per_cm3": 4.82, "volume_Å3_per_atom": 35.93, "magnetic_order": "none", "formation_energy_with_spin_orbit_eV_per_atom": -1.075, "band_gap_with_spin_orbit_eV": 1.21, "least_direct_gap_with_spin_orbit_eV": 1.21, "dimensions_of_bonding": 3, "is_polar": true, "nearest_neighbours_Å": {"Ge–Br": 2.6, "Tl–Br": 3.14, "Cs–Br": 3.45}, "neighbours": {"Cs": "9 Br (1 at 3.45, 4 at 3.70 and 4 at 3.87 Å)", "Tl": "5 Br (1 at 3.14 and 4 at 3.57 Å) [4 more Br at 3.84 Å]", "Ge": "6 Br (1 at 2.60, 4 at 2.71 and 1 at 3.11 Å)", "Br1": "1 Ge at 3.11 Å, 1 Tl at 3.14 Å (Ge–Br–Tl 180°) and 4 Cs at 3.87 Å", "Br2": "1 Ge at 2.60 Å and 1 Cs at 3.45 Å", "Br3": "2 Ge at 2.71 Å (180° apart), 2 Tl at 3.57 Å and 2 Cs at 3.70 Å"}, "lowest_mixture_of_other_formulas": [{"formula": "CsGeBr3", "space_group": "R3m", "share_of_atoms": 0.714, "formation_energy_eV_per_atom": -1.239, "structure_is_from": "the Materials Project"}, {"formula": "TlBr", "space_group": "Pm-3m", "share_of_atoms": 0.286, "formation_energy_eV_per_atom": -0.954, "structure_is_from": "the Materials Project"}], "energy_above_that_mixture_meV_per_atom": 54}, "structure": {"cell": {"a": 5.415, "c": 17.155}, "sites": [["Cs", "2a", 0, 0, 0], ["Tl", "2a", 0, 0, 0.2827], ["Ge", "2a", 0, 0, 0.6473], ["Br", "2a", 0, 0, 0.4659], ["Br", "2a", 0, 0, 0.7988], ["Br", "4b", 0, 0.5, 0.1467]], "relaxed_in": "r²SCAN+rVV10", "before_relaxation": {"source": "a calculated one from the Alexandria database", "space_group": "I4mm", "cell": {"a": 5.553, "c": 17.476}, "sites": [["Cs", "2a", 0, 0, 0], ["Tl", "2a", 0, 0, 0.2853], ["Ge", "2a", 0, 0, 0.6472], ["Br", "2a", 0, 0, 0.4671], ["Br", "2a", 0, 0, 0.7976], ["Br", "4b", 0, 0.5, 0.147]]}}, "notes_on_the_results": {"notes": ["Through its 5 Br, Tl shares edges with 4 Ge, and corners with 4 Tl (Tl–Br–Tl 98°) and 1 Ge. Through its 6 Br, Ge shares edges with 4 Tl, and corners with 1 Tl and 4 Ge (Ge–Br–Ge 180°). That count leaves out Cs.", "No moments survive from a start with parallel spins.", "The band gap is direct, at the zone-boundary point k = (0.5, 0.5, 0). The valence bands are as high at the zone-boundary point k = (0.5, 0.5, 0.5), to within 0.01 eV. Here k is in the reciprocal axes of the conventional cell."], "on_the_method": {"known_error": "On compounds with a large volume per atom in our tests, it missed measured formation enthalpies by 0.06 eV per atom and volumes by 1.7% on average. Its competing phases and elements may have used any of our builds. Put on one zero, their energies agreed within 0.13 meV per atom in nine of ten, but about one magnetic run in fifty ended in another state."}}, "run_times": {"relaxation_and_ground_state": ["The learned potential PET-MAD, first guess at the structure, which DFT may not use (7 atoms): 13 s on 4 vCPUs (AMD EPYC).", "Our DFT code, r²SCAN+rVV10 single point, 2 runs (7 atoms): 9 s (32 k-points) and 17 s (36 k-points, spin-polarised) on 4 vCPUs (Intel Xeon).", "Our DFT code, r²SCAN+rVV10 relaxation (7 atoms, 36 k-points, 8 steps): 23 s on 4 vCPUs (Intel Xeon).", "Our DFT code, r²SCAN+rVV10 relaxation (7 atoms, 147 k-points, 5 steps): 8 s on 16 vCPUs (Intel Xeon).", "Our DFT code, r²SCAN+rVV10 single point with band energies, 6 runs (7 atoms, 36 k-points): from 10 s (bands at 7 k-points) to 19 s (bands at 50 k-points) on 4 vCPUs (Intel Xeon), summing to 78 s.", "Our DFT code, r²SCAN+rVV10+SOC single point with band energies (7 atoms, 32 k-points, bands at 10 k-points): 8 s on 16 vCPUs (Intel Xeon).", "Together these used 14 vCPU-minutes."]}}